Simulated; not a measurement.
{"formula": "BaY2F8", "space_group": "P4/mmm", "property": "refractive index and optical absorption", "method": {"name": "r²SCAN by independent particles, moved to HSE06's gap, without excitons, local fields, phonons or spin–orbit coupling", "program": "dft", "known_error": "In our tests on 54 crystals with direct gaps over 1.2 eV, it missed the refractive index measured below the gap by 3% on average, while Abbe numbers were about a quarter too high, and absorption near the edge was often only half the measured."}, "notes": ["The onsets rest on HSE06's gap, which is too narrow in such halides, and leave out excitons, which lower a real edge and so take back part of that error. In our tests on five, that gap lay from 1.5 eV under the measured edge of absorption to 0.3 above it.", "The remaining notes are on the crystal's structure and ground state.", "The gap of a halide in r²SCAN is typically 25 to 35% too narrow, by our tests."], "values": {"refractive_index_at_long_wavelengths": 1.47, "electronic_permittivity": 2.17, "refractive_index_at_589_nm": 1.48, "refractive_index_at_589_nm_by_polarisation": {"across c": 1.48, "along c": 1.49}, "birefringence_at_long_wavelengths": 0.007, "birefringence_at_589_nm": 0.007, "abbe_number": 94, "onset_of_direct_absorption_at_1_per_μm_eV": 9.1, "onset_above_band_gap_eV": 0.66, "onset_of_direct_absorption_at_10_per_μm_eV": 10.13, "direct_absorption_at_589_nm_per_μm": 0, "efficiency_of_an_ideal_solar_cell_0.5_μm_thick_by_direct_absorption_percent": 0.0}, "measured": ["Measured on BaY2F8 (monoclinic, C2/m): refractive index 1.51 (at 1000 nm, average over directions)."], "structure": {"cell": {"a": 5.391, "c": 6.305}, "sites": [["Ba", "1a", 0, 0, 0], ["Y", "2e", 0, 0.5, 0.5], ["F", "8r", 0.2465, 0.2465, 0.2996]], "relaxed_in": "r²SCAN", "starting_structure": "a calculated one from the Alexandria database"}, "ground_state": {"method": "r²SCAN", "program": "dft", "energy_above_hull_meV_per_atom": 104, "magnetic_order": "none"}, "notes_on_the_results": {"notes": ["Every transition is moved up by 1.39 eV, which makes the least direct gap 8.44 eV, as in HSE06. That is also its band gap.", "The transition across r²SCAN's least direct gap, at Γ, is forbidden or nearly so: its Kane energy 2|p|²/m is under 0.01 eV. The first transition at that point whose mean Kane energy is 1 eV or more lies 0.62 eV higher.", "Direct absorption that is under 1 per μm, but can still matter in a thick piece, begins at the least direct gap of 8.44 eV.", "Some polarisation reaches 1 per μm at 9.08 eV, and at 9.20 eV all of them do, a spread of 0.12 eV. By axis, it is first reached at 9.08 eV across c and 9.20 eV along c.", "Up to 15 eV, the mean ε₂, smoothed by 0.1 eV, has peaks of 3.7 at 12.1 eV and 3.2 at 13.3 eV.", "The remaining notes are on the crystal's structure and ground state.", "The crystal lies 104 meV per atom above another structure of this formula, one from the Materials Project in space group C2/m."]}, "run_times": {"this_property": ["HSE06 single point (11 atoms, 32 k-points): 8 s on 16 vCPUs (AMD EPYC).", "r²SCAN single point with independent-particle optics (11 atoms, 96 k-points, 48-point k-mesh for the optics, 103 bands, k·p interpolation between the k-points): 42 s on 4 vCPUs (AMD EPYC).", "r²SCAN single point with independent-particle optics (11 atoms, 96 k-points, 1 k-point for the optics, 43 empty bands): 9 s on 4 vCPUs (AMD EPYC).", "Together these used 5.5 vCPU-minutes."]}}